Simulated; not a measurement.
{"formula": "La5O2NS4", "space_group": "C2/m", "property": "surface energy and band edges", "of": {"face": "(2 0 1)", "termination": "S, with N at 0.25 Å beneath it as cut"}, "method": {"name": "r²SCAN on a slab, with HSE06 for the band edges that are marked so", "program": "dft", "known_error": "In our tests on ten faces, ionisation energies were on average 0.4 eV off in HSE06 and 0.8 in r²SCAN, and up to 1.1 and 1.7 too low (MgO), and seven faces' affinities 0.3 and 0.4 eV off on average, and up to 0.9 and 1.2; the surface energy is untested."}, "notes": ["The band edges are the crystal's own, and leave out the face's states in the gap.", "The cut breaks 9.8 La–S (3.11 to 3.33 Å), 2.5 La–N (2.35 Å) and 2.5 La–O (2.47 Å) bonds per nm², for the two new faces together.", "The slab is bare and stoichiometric. A learned potential (PET-OMat) chose its cut and starting positions, from which r²SCAN relaxed it, with its middle held. A reconstruction may have been missed.", "The remaining notes are on the crystal's structure and ground state.", "The gap in r²SCAN is typically 20 to 30% too narrow, by our tests."], "values": {"surface_energy_J_per_m2": 0.69, "ionisation_energy_eV": 4.74, "electron_affinity_eV": 3.03, "ionisation_energy_hse06_eV": 5.13, "electron_affinity_hse06_eV": 2.86, "gap_at_face_eV": 1.6, "filled_surface_states_above_valence_top_eV": 0.11, "tensile_surface_stress_averaged_over_directions_N_per_m": 1.2, "outer_atoms_move_out_from_slab_middle_A": {"S": 0.01}}, "structure": {"cell": {"a": 15.785, "b": 4.097, "c": 16.789, "beta": 101.03}, "sites": [["La", "4i", 0.0165, 0, 0.1673], ["La", "4i", 0.0777, 0, 0.5933], ["La", "4i", 0.2666, 0, 0.2064], ["La", "4i", 0.3591, 0, 0.5859], ["La", "4i", 0.3756, 0, 0.9755], ["O", "4i", 0.138, 0, 0.0964], ["O", "4i", 0.4966, 0, 0.0857], ["N", "4i", 0.0728, 0, 0.4504], ["S", "4i", 0.1786, 0, 0.9005], ["S", "4i", 0.2869, 0, 0.4057], ["S", "4i", 0.3426, 0, 0.7567], ["S", "4i", 0.453, 0, 0.2835]], "relaxed_in": "r²SCAN", "starting_structure": "a calculated one from the Materials Project", "slab": {"atoms": 72, "thickness_A": 19.6, "surface_cell": {"a": 4.1, "b": 19.98, "gamma": 95.9}}}, "ground_state": {"method": "r²SCAN", "program": "dft", "energy_above_hull_meV_per_atom": 3, "magnetic_order": "none"}, "notes_on_the_results": {"notes": ["Another cut of this face gives 0.77 J/m²."]}, "run_times": {"this_property": ["The learned potential PET-OMat, first guess at the structure, which DFT may not use (24 atoms): 10 s on 4 vCPUs (AMD EPYC).", "The learned potential PET-OMat, screening and relaxations of candidate slabs, 3 runs (at most 128 atoms): from 74 s (1 face) to 11 min (17 faces) on 16 vCPUs (AMD EPYC), summing to 14 min.", "r²SCAN relaxation in a fixed cell, 8 runs (cell with vacuum): from 37 s (48 atoms, 4 k-points, 7 steps) to 4.6 min (192 atoms, 2 k-points, 6 steps) on 16 vCPUs (AMD EPYC), summing to 12 min.", "r²SCAN single point, 13 runs: from 15 s (24 atoms, 48 k-points) to 4.8 min (192 atoms, 4 k-points, cell with vacuum) on 16 vCPUs (AMD EPYC), summing to 18 min.", "r²SCAN single point, 3 runs: from 65 s (24 atoms, 40 k-points) to 69 s (48 atoms, 3 k-points, cell with vacuum) on 4 vCPUs (AMD EPYC), summing to 3.3 min.", "r²SCAN single point with band energies, 4 runs (cell with vacuum): from 1.7 min (72 atoms, 10 k-points, bands at 14 k-points) to 11 min (192 atoms, 4 k-points, bands at 14 k-points) on 16 vCPUs (AMD EPYC), summing to 19 min.", "r²SCAN single point with band energies, 2 runs (24 atoms, bands at 1 k-point): 27 s (15 k-points) and 29 s (24 k-points) on 4 vCPUs (AMD EPYC).", "HSE06 single point with band energies (24 atoms, 24 k-points, bands at 3 k-points): 48 s on 32 vCPUs (AMD EPYC).", "HSE06 single point, 3 runs (48 atoms, cell with vacuum): from 24 min (3 k-points) to 41 min (4 k-points) on 16 vCPUs (AMD EPYC), summing to 92 min.", "HSE06 single point (120 atoms, 1 k-point, cell with vacuum): 52 min on 32 vCPUs (Intel Xeon).", "Together these used 70 vCPU-hours.", "These runs were for 4 cuts of its faces together."]}}